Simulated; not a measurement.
{"film": "amorphous In–Zn oxide (In:Zn = 1:3)", "defect": "one H in an oxygen vacancy", "series": "Single H atoms in oxygen vacancies in amorphous In–Zn oxide (In:Zn = 1:3), from site to site", "method": "Plane-wave PAW DFT in our DFT code, at the one k-point (¼, ¼, ¼) and at the film's own fixed lattice. r²SCAN found the structures, with the middle of a smooth cutoff at 330 eV in the searches and then at 540 eV. HSE06, DD-PBE0 and HISS are single points at those structures, at 510 eV. DD-PBE0 has 1/ε∞ = 0.252 of exact exchange, by the film's calculated ε∞, and HISS is a double range-separated hybrid. An even number of electrons was relaxed without spin, and then tested for a lower magnetic state in r²SCAN, but in the hybrids only at saddles with a narrow gap. \"HSE06, relaxed\" is no single point, but has each structure converged again in HSE06. At each charge DFT relaxed starting structures about the site, and for a full shell that stayed there a learned potential proposed more. The lowest form at the site was taken, which needn't be the lowest in the cell. Where hops were searched, it then settled, step by step, into any lower minimum that it reaches with its electrons kept, either over less than 0.2 eV or, if that minimum is no hop away, by a way no higher than its lowest hop. Values are for the settled form unless they say otherwise. Only forms with the H on metal were searched, and a hydroxyl beside trapped electrons may lie lower. Further electrons count as the defect's if a metal within 4.2 Å of the H has a good share of them, so their trap may be a new bond beside it. Some starts at −1 moved metals or an O by 1 to 3 Å to make room for one, and how fast such a form arises is unknown. The learned potential followed up only the first round of those starts, and only where that gave a new or lower form. A formation energy has the Fermi level at the conduction edge, counts O from ½O₂ and H from ½H₂ at rest, and has Kumagai and Oba's correction for a charge's images. A level (q/q′) is the Fermi level at which those charges tie. Levels are counted from the same method's conduction edge in the perfect cell, with its atoms at rest, so a negative one is in the gap and a positive one in the band. That edge is at Γ, from a 2×2×2 mesh. Electrons that spread over more than a quarter of the atoms are the band's, and give no value. Atoms' shares and charges, lengths and harmonic wavenumbers are r²SCAN's. A free energy adds the ideal gas and three modes for each atom that comes or goes, and no other change in the film's vibrations or edges. To see whether the glass itself had relaxed, each full shell's form was undone, with any missing O put back in the best of up to 25 holes. A form one hop away wasn't, and may include such a gain. It's the end of one of the lowest few hops, and others may end lower. In, Ga and Zn count as bonded to O within 2.65, 2.35 and 2.5 Å, and to H within 2.45, 2.2 and 2.25. A bond to O is broken or made if it passes that by 0.15 Å on both sides. Coordinates are in Å from the O, the vacant site, the H or the middle of two H.", "film's_making": "The film is modelled by 7 cubic, periodic and stoichiometric cells of 153 atoms, with no surface and no hydrogen of their own. A learned potential cooled each from a melt, at 30 K/ps from 1,900 to 700 K, at no pressure. Most compositions were cooled more slowly, but those like this one then tend to crystallise. 3 more of this film's cells were dropped for beginning to crystallise. r²SCAN relaxed the cells to zero pressure, though a cube keeps a shear stress of about 1 GPa, and aged them: it put a vacancy (neutral, and +2) or a proton at each O, or a hydride beside each metal atom, relaxed, undid that and relaxed again, and kept any form that was over 0.04 eV lower with no O–O or metal–metal bond. A wider search can still find lower ones. A sputtered or ALD film isn't made so, and its structure may differ.", "known_errors": "At 34 sites r²SCAN's search was repeated with twice the effort and another seed. Of their 60 forms, 49 kept their energy within 0.05 eV. Seven came out lower, by up to 0.4 eV (about 30% of r²SCAN's gap), and four higher, by up to 0.75. Forms in five compositions were relaxed again in cells eight times as large, in r²SCAN at the lower cutoff and with no new search. Some bare vacancies then gave their electrons to the band, and fell by 0.4 to 1.5 eV (30% of r²SCAN's gap or more), so the small cell can hold forms that a film wouldn't. They were all three neutral ones whose filled level lay within 0.3 eV of the conduction edge, three of 13 from there to 0.7, and seven of nine at +1 within 0.6, but none of 13 deeper forms. With electrons kept at the defect, 39 levels moved by 0.05 eV (root mean square; 4% of that gap), and 81 formation energies by 0.06, but 20 others, in which more than five atoms move over 0.5 Å, by 0.18 (15%). At the same structures, 16 r²SCAN levels differed in VASP by 0.04 eV, and 40 formation energies by 0.07 (root mean squares; 3 and 5% of the gap). From each method's conduction edge, 29 levels lay on average 0.57 eV higher in r²SCAN than in the RPA with G₀W₀'s edge, and 0.40 higher in HSE06 (19 and 14% of G₀W₀'s gap). DD-PBE0's and HISS's differed from the RPA's by 2 and 5% of it (root mean squares), though their gaps are 17% wider. Those tests were made before starts that rearrange the film were added at −1. With about twice the starts, that form's energy then stayed within 0.05 eV at 11 of 16 sites, fell at two, by up to 0.7 eV (about half of r²SCAN's gap), and rose at three, by up to 0.5. In cells eight times as large, 20 forms with two electrons trapped beside one H were relaxed again too. Five of the nine whose filled level lay over r²SCAN's conduction edge or within 0.3 eV of it gave them to the band, but none of 11 deeper ones. With their electrons kept, their levels moved by 0.05 eV (root mean square; 3% of r²SCAN's gap). ", "lab_check": "We found no measured thermodynamic level or formation energy of this defect in an amorphous film, so those and their trends with composition are unchecked. In crystalline ZnO, r²SCAN makes H on an O site a shallow donor, as is observed. Five of hydrogen's harmonic wavenumbers in crystalline ZnO and In₂O₃ were 5.3% from measured ones in r²SCAN (root mean square, with the stretches' anharmonicity taken out), which just misses our bar of 5%. This defect's two were 8% low and 5% high. HSE06's gap of amorphous InGaZnO₄ is 21% under measured ones, and DD-PBE0's and HISS's are 8 to 9% over.", "cell": {"atoms": "In18 Zn54 O81", "side_Å": 12.35, "film's_density_g/cm³": 6.03}, "site": "cell 1, site 129 (In3Zn), an O that was chosen at random, apart from its cell's others", "that_O_in_the_perfect_film": {"its_metals_(and_how_many_O_each_has)": "Zn at 2.02 Å (4 O), In at 2.11 Å (5 O), In at 2.11 Å (6 O), In at 2.45 Å (6 O)", "Bader_charge_e": -1.28, "electron's_potential_energy_over_the_mean_at_O_eV": 0.07, "atoms_within_3.5_Å_xyz": "O 0.00 0.00 0.00; Zn -1.01 0.02 1.75; In 0.05 -0.61 -2.02; In 2.05 0.01 0.50; In -1.47 1.87 -0.57; O -0.71 2.10 1.37; O -1.93 0.30 -1.98; O 2.17 -0.96 -1.58; O -1.22 -2.60 -0.10; Zn -2.59 -1.17 -0.61; O 2.33 2.02 -0.37; O -2.85 -0.40 1.19; Zn 1.21 2.68 1.12; O 2.11 -2.06 1.48; O -0.09 2.70 -1.91; O 2.00 1.27 2.37; O -0.04 -0.64 3.31"}, "cell's_gap_eV": {"r²SCAN": 0.95, "HSE06": 2.07, "DD-PBE0": 2.78, "HISS": 2.97, "HSE06, relaxed": 2.12}, "calculated_static_permittivity_in_the_correction": 13.3, "charges": [{"charge": "+1", "starting_structures": "28", "hydrogen_is": "H on metal", "hydrogen": [{"nearest_O_Å": 2.55, "its_metals": "Zn at 1.77 Å (3 O), In at 1.87 Å (5 O)", "Bader_charge_e": -0.46}], "from_the_chosen_site_Å": 0.61, "film's_change": {"furthest_move": "Zn by 1.12 Å", "move_over_0.5_Å": "3 Zn", "bonds_broken": "3 Zn–O", "bonds_made": "2 Zn–O"}, "atoms_within_3.5_Å_xyz": "H 0.00 0.00 0.00; Zn -1.15 0.26 1.32; In 1.85 0.18 0.20; In -0.04 -0.36 -2.48; O -0.94 2.24 0.77; O 1.84 -0.86 -1.77; O -1.29 -2.30 -0.57; O -1.86 0.49 -2.09; O -0.22 -0.42 2.89; O 1.97 -1.88 1.09; O -2.94 -0.27 0.82; Zn -2.74 -0.92 -1.02; O 1.80 1.54 1.95; O 1.99 2.18 -0.85; Zn 0.96 2.87 0.67; In -1.79 2.35 -1.14; In 0.57 -3.21 0.27", "H's_wavenumbers_cm⁻¹": [1426, 940, 654], "formation_energy_eV": {"r²SCAN": 2.59, "HSE06": 2.57, "DD-PBE0": 2.89, "HISS": 3.16, "HSE06, relaxed": 2.59}, "of_which_the_images'_correction_in_r²SCAN_eV": 0.1, "to_add_for_a_free_energy_eV": {"for its O, against 0.2 bar of O₂": {"100 °C": -0.38}, "for its H, against 0.05 bar of H₂": {"100 °C": 0.3}, "note": "Those two gases can't be in equilibrium together. In H₂, water sets a far lower potential for O, which wasn't calculated."}}, {"charge": "0", "starting_structures": "8, of which 6 gave electrons to the conduction band", "hydrogen_is": "H on metal", "hydrogen": [{"nearest_O_Å": 2.545, "its_metals": "Zn at 1.83 Å (3 O), In at 1.87 Å (5 O), In at 2.43 Å (3 O)", "Bader_charge_e": -0.47}], "trapped_electrons": {"of_the_highest_filled_level": "In with 3 O has 24% (and gains 0.47 e), Zn with 4 O has 4% (and gains 0.03 e)", "closest_of_those_metals": "In–Zn at 2.93 Å, against 3.05 in the perfect film"}, "from_the_chosen_site_Å": 0.57, "film's_change": {"furthest_move": "O by 1.24 Å", "move_over_0.5_Å": "2 O and 1 Zn", "bonds_broken": "1 In–O and 3 Zn–O", "bonds_made": "2 In–O and 2 Zn–O"}, "trapped_electrons'_Kohn–Sham_level_eV": {"r²SCAN": 0.24, "HSE06": -0.23, "DD-PBE0": -0.88, "HISS": -0.7, "HSE06, relaxed": -0.39}, "formation_energy_eV": {"r²SCAN": 4.59, "HSE06": 4.38, "DD-PBE0": 4.41, "HISS": 4.7, "HSE06, relaxed": 4.38}}, {"charge": "−1", "starting_structures": "131, of which 102 gave electrons to the conduction band and 1 went to another place or bonding", "hydrogen_is": "H on metal", "hydrogen": [{"nearest_O_Å": 2.65, "its_metals": "Zn at 1.74 Å (3 O), In at 1.80 Å (5 O)", "Bader_charge_e": -0.46}], "trapped_electrons": {"of_the_highest_filled_level": "In with 4 O has 15% (and gains 0.58 e), In with 4 O has 9% (and gains 0.36 e), Zn with 3 O has 8% (and gains 0.24 e)", "closest_of_those_metals": "In–In at 2.87 Å, against 3.25 in the perfect film"}, "from_the_chosen_site_Å": 1.07, "film's_change": {"furthest_move": "Zn by 1.18 Å", "move_over_0.5_Å": "4 Zn and 1 O", "bonds_broken": "5 Zn–O", "bonds_made": "5 Zn–O"}, "atoms_within_3.5_Å_xyz": "H 0.00 0.00 0.00; Zn -1.29 0.49 1.07; In 1.76 0.34 -0.12; O -1.11 2.39 0.28; O -0.36 -0.24 2.62; O 1.88 -1.77 0.78; In -0.17 -0.01 -2.72; O -1.42 -2.22 -0.91; O 1.78 -0.71 -2.08; O 1.68 1.75 1.59; In 0.45 -3.01 -0.10; O -3.01 -0.15 0.47; Zn -2.66 -0.74 -1.35; Zn 0.78 3.01 0.28; Zn 1.55 -1.09 2.60; O 1.88 2.34 -1.22; In -1.93 2.02 -1.73; O -0.92 -2.86 1.64; Zn 0.47 1.46 3.14", "H's_wavenumbers_cm⁻¹": [1653, 906, 646], "trapped_electrons'_Kohn–Sham_level_eV": {"r²SCAN": 0.11, "HSE06": -0.47, "DD-PBE0": -1.14, "HISS": -0.99, "HSE06, relaxed": -0.57}, "formation_energy_eV": {"r²SCAN": 4.96, "HSE06": 4.55, "DD-PBE0": 4.26, "HISS": 4.64, "HSE06, relaxed": 4.51}, "of_which_the_images'_correction_in_r²SCAN_eV": 0.09, "to_add_for_a_free_energy_eV": {"for its O, against 0.2 bar of O₂": {"100 °C": -0.38}, "for its H, against 0.05 bar of H₂": {"100 °C": 0.31}, "note": "Those two gases can't be in equilibrium together. In H₂, water sets a far lower potential for O, which wasn't calculated."}}], "level_(+1/−1)_from_the_conduction_edge_eV": {"r²SCAN": 1.18, "HSE06": 0.99, "DD-PBE0": 0.69, "HISS": 0.74, "HSE06, relaxed": 0.96}, "stable_charge_at_the_conduction_edge,_before_any_hop": {"r²SCAN": "+1", "HSE06": "+1", "DD-PBE0": "+1", "HISS": "+1", "HSE06, relaxed": "+1"}, "those_methods_agree_on_it": true, "formation_energy_of_this_site's_vacancy_with_no_H,_before_any_settling_elsewhere,_by_charge_eV": {"+2": {"r²SCAN": 2.19, "HSE06": 2.37, "DD-PBE0": 3.01, "HISS": 3.47, "HSE06, relaxed": 2.41}, "0": {"r²SCAN": 3.46, "HSE06": 3.29, "DD-PBE0": 3.34, "HISS": 3.92, "HSE06, relaxed": 3.28}}, "energy_of_filling_it_from_H₂,_for_each_H,_with_electrons_at_the_conduction_edge_eV": {"from charge 0 to +1": {"r²SCAN": -0.87, "HSE06": -0.72, "DD-PBE0": -0.45, "HISS": -0.76, "HSE06, relaxed": -0.68}, "from charge +2 to +1": {"r²SCAN": 0.41, "HSE06": 0.2, "DD-PBE0": -0.12, "HISS": -0.31, "HSE06, relaxed": 0.18}}, "notes": ["At charge 0, in r²SCAN, HSE06 and relaxed HSE06, the highest filled level lies over the conduction edge or within 0.6 eV of it, so in a larger cell the band may take its electrons.", "At charge −1, in r²SCAN, the highest filled level lies over the conduction edge or within 0.3 eV of it, so in a larger cell the band may take its electrons."], "note_on_the_runs": "A run of rough relaxations has up to four, with the time of all and the steps of the longest.", "run_times": ["rough r²SCAN relaxations of a search, in our DFT code, 15 runs (153 atoms): 41 to 512 s each on 8 vCPUs (AMD EPYC, Intel Xeon).", "relaxations with a learned potential, and not DFT, 2 runs (153 atoms): 6 s each on one shared H100.", "rough r²SCAN relaxations of a search, in our DFT code, 51 runs (153 atoms): 95 to 2,014 s each on 4 vCPUs (AMD EPYC, AMD EPYC 9755, Intel Xeon).", "r²SCAN relaxation and single point, in our DFT code, 6 runs (153 atoms): 199 to 795 s each on 8 vCPUs (AMD EPYC, AMD EPYC 9755, Intel Xeon).", "single points in HSE06, DD-PBE0, HISS, with the search for lower states, in our DFT code (153 atoms): 1,661 s on 16 vCPUs (Intel Xeon).", "HSE06 relaxation and single point, in our DFT code (153 atoms): 374 s on 16 vCPUs (AMD EPYC).", "single points in HSE06, DD-PBE0, HISS, with the search for lower states, in our DFT code, 2 runs (153 atoms): 46 to 52 s each on one H200.", "HSE06 relaxation and single point, in our DFT code, 2 runs (153 atoms): 18 to 21 s each on one H200.", "r²SCAN force constants by finite differences, in our DFT code, 3 runs (153 atoms): 203 to 395 s each on 8 vCPUs (AMD EPYC, AMD EPYC 9755).", "single points in HSE06, DD-PBE0, HISS, with the search for lower states, in our DFT code, 2 runs (153 atoms): 60 to 138 s each on one H100.", "HSE06 relaxation and single point, in our DFT code, 2 runs (153 atoms): 20 to 53 s each on one H100.", "the molecule O₂ in each method, in our DFT code (2 atoms): 72 s on one H200.", "the molecule H₂ in each method, in our DFT code (2 atoms): 55 s on one H200.", "r²SCAN relaxation and single point, in our DFT code (153 atoms): 15 s on one H200.", "single points in r²SCAN, HSE06, DD-PBE0, HISS, with the search for lower states, in our DFT code (153 atoms): 107 s on one H200.", "single points in HSE06, with the search for lower states, in our DFT code (153 atoms): 33 s on one H200."]}